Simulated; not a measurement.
{"fragment": "AlCl3", "formula": "AlCl3", "covered_by": "Al*, 23 in the cell, or 15.7 a nm²", "face": "θ-CuAl₂(001)", "about": "Part of a network of reactions for the thermal atomic layer deposition of CuAl2 on itself. The slab was cut from the crystal at rev-vdW-DF2's lattice (a = 6.044, c = 4.870 Å), and is 7.1 Å thick, with its lowest 55% of atoms held and Al outermost. In rev-vdW-DF2 it had the lowest surface energy of 29 endings of 9 low-index faces that aren't polar, each in its smallest cell, at chemical potentials midway between those of the film's equilibria with its two neighbouring solids. In rev-vdW-DF2's tests of this slab with Cl, CO and an adatom, a finer k-mesh than the energies' moved an energy of adsorption by up to 0.07 eV (5.8%), a wider cell (where the site was the same) by 0.02 eV (1.8%), and more held layers by 0.10 eV (8.0%), where the percentages are of those energies' mean size. The film is taken to be this form of the crystal, though it may grow in another, or be amorphous.", "method": "Plane-wave PAW DFT in our DFT code. rev-vdW-DF2 made the structures and vibrations, from starts that learned potentials proposed, and r²SCAN+rVV10, optB88-vdW and RPBE are single points on those structures. optB88-vdW is close kin to rev-vdW-DF2, so their agreement shows little. RPBE has no dispersion, so it binds large fragments too weakly, to the slab and to each other. A star marks what is adsorbed. Energies are electronic, with no zero-point energy unless they say so. PET-MAD ran with D3 dispersion. The slab is Al64Cu24, with its lowest 48 atoms held, in a cell of 1.46 nm² by 27.5 Å, with a dipole correction. Its k-mesh is 3×3 for structures and 3×3 for energies, which are extrapolated from a Gaussian smearing of 0.2 eV. Each energy had a search for lower electronic states. rev-vdW-DF2's also tested for a magnet, and the other methods have spin only where it found one. In a bond or a structure the slab's atoms are marked (s) and the layer's (l), and z is from the slab's highest atom under the layer alone. Atoms count as bonded within 1.22 times the sum of their covalent radii plus 0.1 Å, and hollows of different stacking aren't told apart. Wavenumbers are with the slab held still, so by the reduced mass the stretch of a bond to one of its atoms is too low, by up to about half where that atom is much the lighter. The layer is held still too, so the stretch of a heavy atom's bond to one of its light atoms can be several times too low. The layer serves as the surface. Its atoms stay near their places in the lowest arrangement found in which all touch the slab, and none of the slab's moves by over about 1.8 Å. Each energy is taken against that layer alone. Whatever the equation names is added to the whole layer. Whether such a layer would form, or last at a process's temperature, isn't tested here.", "the_layer_alone_in_rev-vdW-DF2": {"copies_by_their_bonds": {"Al to 4 Al and 1 Cu": 7, "Al to 1 Al": 6, "Al to 2 Al": 5, "Al to 3 Al": 3, "no bond to the slab": 2}, "contacts_of_bonding_length_between_copies": {"Al–Al": 59}}, "known_errors": ["Against 9 binding energies of H, O and small molecules on Ru, Rh and Ir, derived from measurements, the mean absolute error was 0.33 eV (29% of the mean size) in rev-vdW-DF2, 0.49 (43%) in r²SCAN+rVV10, 0.33 (29%) in optB88-vdW and 0.29 (25%) in RPBE. In rev-vdW-DF2, all of them were too strong. RPBE's error is mostly that of NH₃ and two alkanes, which it binds too weakly or not at all. In rev-vdW-DF2, 7 differences between them of over 0.2 eV (0.61 on average) were 25% off, and 100% had the right sign. So rev-vdW-DF2 missed our pass mark (0.2 eV and 25%, with differences under 50% off and 85% right in sign). Trends between faces are barely tested. No measured case had a halogen, a precursor or a large ligand, or was on Mo or a compound.", "In all 26 whole reactions that were checked against tabulated enthalpies (of metal halides, carbonyls and RuO₄), all four methods put the way from the gaseous precursor to the film too far uphill, by a mean 1.6 to 1.9 eV a molecule (47% to 57% of the mean size). Their spread doesn't show this error, and how it's shared among the steps is unknown.", "That check is of clean faces. Among spectators only two values were checked, water's binding among O on Ru and CO's barrier to burning among O on Rh (with 0.44 of a layer, against the measured 0.5), and the mean absolute error was 0.18 eV (20% of the mean size) in rev-vdW-DF2, 0.33 (37%) in r²SCAN+rVV10, 0.18 (21%) in optB88-vdW and 0.27 (30%) in RPBE. These are too few for a pass.", "A lower arrangement may exist. A fragment that is no step's reactant has seldom had such a start.", "Of 161 random states and tops on covered faces, a search twice as long from another seed found one lower by over 0.1 eV for 29 (18%), by 1.12 eV at most, and only a higher one for 25. It found one for 1 of the 2 that had none.", "In 14 random cases with no spin in the narrower cells, VASP's r²SCAN+rVV10 gave the saddles' heights over their two ends within 0.008 eV of this program's on average (1.0% of their mean size), and 0.04 eV at worst."], "search": "The learned potential PET-MAD relaxed 112 starts, and then 64 changes to the lowest. The starts brought the free molecule down onto the layer, and as that could bond its centre to the surface, 48 more were docked. Another learned potential relaxed the lowest again, with more starts. DFT relaxed 5 of the proposed structures.", "reaction": "AlCl3(g) → AlCl3*", "its_energy_eV": {"covered": {"rev-vdW-DF2": -1.65, "r²SCAN+rVV10": -1.81, "optB88-vdW": -1.68, "RPBE": -0.96, "range": "0.85 eV, 56% of their mean size (0.16 eV without RPBE)", "signs": "agree"}, "clean": {"rev-vdW-DF2": -1.83, "r²SCAN+rVV10": -1.8, "optB88-vdW": -1.92, "RPBE": -1.13}}, "rise_from_the_clean_face_eV": {"rev-vdW-DF2": 0.18, "r²SCAN+rVV10": -0.01, "optB88-vdW": 0.24, "RPBE": 0.17, "range": "0.25 eV, 167% of their mean size (0.25 eV without RPBE)", "signs": "too near zero to tell"}, "in_rev-vdW-DF2": {"bonded": "Al to 2 Al; Cl to 1 Al (×2)", "bonded_on_the_clean_face": "Al to 1 Al; Cl to 1 Al (×2)", "bonds_to_the_slab_Å": {"Al1–Al(l)": [2.58, 3.16], "Cl3–Al(l)": [2.35], "Cl4–Al(l)": [2.4]}, "own_bonds_Å": {"Al1–Cl2": 2.12, "Al1–Cl3": 2.34, "Al1–Cl4": 2.3}, "bader_charge_e": -1.19, "bader_charges_e": {"Al1": 1.34, "Cl2": -0.81, "Cl3": -0.86, "Cl4": -0.87}, "work_function_eV": {"the_layer_alone": 4.32, "with_it": 4.71}, "structure_Å": "Al1 0.00 0.00 4.88; Cl2 -1.14 0.88 6.43; Cl3 2.25 0.11 5.51; Cl4 -0.23 -2.28 5.05; Al(l) 0.08 0.72 2.40; Al(l) 2.66 0.31 3.20; Al(l) -0.60 -2.30 2.69"}, "run_times": ["a search for a fragment's layers with the learned potential PET-MAD (116 atoms): 3,541 s on 16 vCPUs (AMD EPYC).", "anneals by molecular dynamics, and relaxations with a learned potential, and not DFT (111 atoms): 121 s on one shared H100.", "relaxations with a learned potential, and not DFT, 2 runs (111 to 115 atoms): 2 to 27 s each on one shared H100.", "rev-vdW-DF2 relaxation of a slab in our DFT code, 13 runs (111 to 115 atoms): 81 to 382 s each on 16 vCPUs (AMD EPYC, Intel Xeon).", "rev-vdW-DF2 single point on a slab in our DFT code, with a search for lower electronic states, 5 runs (111 to 115 atoms): 62 to 333 s each on 16 vCPUs (AMD EPYC, Intel Xeon).", "a search for a fragment's poses with the learned potential PET-MAD (115 atoms): 1,032 s on 16 vCPUs (AMD EPYC).", "r²SCAN+rVV10 single point on a slab in our DFT code, with a search for lower electronic states, 2 runs (111 to 115 atoms): 134 to 244 s each on 16 vCPUs (AMD EPYC).", "optB88-vdW single point on a slab in our DFT code, with a search for lower electronic states, 2 runs (111 to 115 atoms): 56 to 78 s each on 16 vCPUs (AMD EPYC, Intel Xeon).", "RPBE single point on a slab in our DFT code, with a search for lower electronic states, 2 runs (111 to 115 atoms): 63 to 64 s each on 16 vCPUs (AMD EPYC, Intel Xeon).", "rev-vdW-DF2 force constants of an adsorbate by finite differences in our DFT code (115 atoms): 768 s on 16 vCPUs (AMD EPYC)."]}